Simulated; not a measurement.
{"formula": "CoSn", "space_group": "P6/mmm", "property": "surface energy and work function", "of": {"face": "(0 0 0 1)", "terminations": ["2 Sn, with Co3Sn at 2.14 Å beneath it as cut", "Co3Sn, with 2 Sn at 2.14 Å beneath it as cut"]}, "method": {"name": "r²SCAN on a slab", "program": "dft", "known_error": "In our r²SCAN tests on four faces of Fe and Ni, work functions were 0.25 to 1.0 eV too low, and Fe's mean surface energy matched measurement; other magnets' are untested."}, "notes": ["The slab was started in the crystal's magnetic order, and no other was tried at the face.", "The surface stress is rough: in our test on one face of a metal, it went from 0.8 to 1.9 N/m with the mesh and the thickness.", "The moments are sizes, for each element's outermost atoms, however deep those lie. Each is within a sphere whose radius is about 0.4 of its atom's shortest bond, so a change in that bond at the face changes the value by that alone.", "The cut breaks 25.1 Co–Sn (2.63 Å) bonds per nm², for the two new faces together.", "The slab's two sides differ, so its energy and stress are their means, and any pair of numbers is in the order of the terminations.", "The slab is bare and stoichiometric. A learned potential (PET-OMat) chose its cut and starting positions, from which r²SCAN relaxed it, with its middle held. A reconstruction may have been missed, and no other thickness was tried.", "The values leave out spin–orbit coupling.", "The remaining notes are on the crystal's structure and ground state.", "r²SCAN puts the magnetic metals Cr, Fe and Co too low in energy beside many of their compounds, so one that has been made can seem unstable, most of all where that element is among its competing phases. r²SCAN puts grey tin, the reference for Sn, about 0.1 eV per atom too far below white tin, the metal (against the real difference in Mehl et al., arXiv:2010.07168). So a metal's formation energy can be about 0.1 eV too high for each Sn atom, as our fit to measured intermetallics also finds, with a wide scatter. That changes its energy above the hull only where elemental Sn is a competing phase.", "r²SCAN can give a metal moments that are too large, or that the real one lacks, and can choose the wrong order."], "caution": "The crystal's structure or ground state is in some doubt; see the notes after the results.", "structure": {"cell": {"a": 5.256, "c": 4.289}, "sites": [["Co", "3f", 0.5, 0, 0], ["Sn", "1a", 0, 0, 0], ["Sn", "2d", "1/3", "2/3", 0.5]], "relaxed_in": "r²SCAN", "starting_structure": "a calculated one from the Materials Project", "slab": {"atoms": 24, "thickness_A": 17.2, "surface_cell": {"a": 5.17, "b": 5.3, "gamma": 119.2}}}, "values": {"mean_surface_energy_J_per_m2": 1.06, "work_function_eV": [4.45, 4.34], "mean_tensile_surface_stress_averaged_over_directions_N_per_m": 1.5, "outer_atoms_move_out_from_slab_middle_A": [{"Sn": 0.06}, {"Co": -0.01, "Sn": 0.26}], "moment_within_spheres_of_topmost_atoms_μB": [{"Co": 1.15}, {"Co": 1.58}], "their_moment_within_spheres_in_the_crystal_μB": [{"Co": 1.1}, {"Co": 1.1}]}, "ground_state": {"method": "r²SCAN", "program": "dft", "energy_above_hull_meV_per_atom": 52, "magnetic_order": "antiferromagnetic"}, "notes_on_the_results": {"notes": ["Another cut of this face gives 1.09 J/m².", "The remaining notes are on the crystal's structure and ground state.", "Learned potentials relaxed some other structures of this formula and put them higher, and DFT didn't calculate them, so one may still be lower.", "A non-collinear magnetic order, of which none was calculated, is likely to be lower.", "In its magnetic order, a distortion strains the crystal by up to 1.6% and shifts atoms by up to 0.02 Å, which is averaged out in the structure that is given."]}, "run_times": {"this_property": ["The learned potential PET-OMat, first guess at the structure, which DFT may not use (12 atoms): 9 s on 4 vCPUs (Intel Xeon).", "The learned potential PET-OMat, screening and relaxations of candidate slabs, 3 runs (at most 96 atoms): from 48 s (1 face) to 2.2 min (12 faces) on 16 vCPUs (Intel Xeon), summing to 3.8 min.", "r²SCAN relaxation in a fixed cell, with its SCF unconverged, 4 runs (spin-polarised, cell with vacuum): from 15 min (36 atoms, 35 k-points) to 62 min (48 atoms, 21 k-points) on 16 vCPUs, summing to 2.0 h.", "r²SCAN relaxation in a fixed cell, 3 runs (spin-polarised, cell with vacuum): from 42 min (24 atoms, 49 k-points, 5 steps) to 4.0 h (48 atoms, 21 k-points, 13 steps) on 16 vCPUs (AMD EPYC), summing to 5.9 h.", "r²SCAN relaxation in a fixed cell, 3 runs (spin-polarised, cell with vacuum): from 67 min (36 atoms, 35 k-points, 5 steps) to 3.7 h (48 atoms, 21 k-points, 6 steps) on 32 vCPUs, summing to 6.1 h.", "r²SCAN single point, with its SCF unconverged, 5 runs (spin-polarised): from 9.0 min (12 atoms, 1,155 k-points) to 45 min (36 atoms, 77 k-points, cell with vacuum) on 16 vCPUs (AMD EPYC), summing to 1.8 h.", "r²SCAN single point, with its SCF unconverged, 2 runs (48 atoms, 55 k-points, spin-polarised, cell with vacuum): 47 min to 1.7 h each on 32 vCPUs (AMD EPYC).", "r²SCAN single point, 7 runs (spin-polarised): from 12 min (12 atoms, 1,155 k-points) to 60 min (36 atoms, 77 k-points, cell with vacuum) on 32 vCPUs, summing to 3.7 h.", "r²SCAN single point, 4 runs (12 atoms, spin-polarised): from 61 s (968 k-points) to 4.7 min (1,155 k-points) on 16 vCPUs (AMD EPYC), summing to 10 min.", "r²SCAN single point, out of memory (48 atoms, 55 k-points, spin-polarised, cell with vacuum): 5 s on 32 vCPUs (AMD EPYC).", "Together these used 554 vCPU-hours.", "These runs were for 6 cuts of its faces together."]}}